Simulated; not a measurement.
{"formula": "SrPdPtSn2", "space_group": "P4/nmm", "property": "plasma frequency and Fermi velocity", "method": {"name": "r²SCAN", "program": "The DFT code and BoltzTraP2 26.3.1", "known_error": "In our tests on 28 metals, its plasma frequencies missed the measured ones by 13% in the median and were mostly too high, most of all in the magnets Fe and FeSn, at 1.7 and 2.6 times the measured."}, "notes": ["BoltzTraP2 interpolated the bands from 594 irreducible k-points. The sums over the Fermi surface are at 300 K, without spin–orbit coupling. The plasma frequency is Drude's, unscreened. All electrons are taken to have one mean free path λ, which isn't calculated. Correlations that make electrons heavier are left out."], "structure": {"origin_choice": 2, "cell": {"a": 4.628, "c": 10.855}, "sites": [["Sr", "2c", 0.25, 0.25, 0.2429], ["Pd", "2c", 0.25, 0.25, 0.6313], ["Pt", "2a", 0.75, 0.25, 0], ["Sn", "2b", 0.75, 0.25, 0.5], ["Sn", "2c", 0.25, 0.25, 0.8766]], "relaxed_in": "r²SCAN", "starting_structure": "a calculated one from the Open Quantum Materials Database"}, "values": {"plasma_frequency_eV": 5.08, "rms_fermi_velocity_1e5_m_per_s": 7.35, "resistivity_times_mean_free_path_1e-16_ohm_m2": 14.3, "lowest_plasma_frequency_eV": 3.03, "highest_plasma_frequency_eV": 5.84, "resistivity_times_mean_free_path_along_best_axis_1e-16_ohm_m2": 10.7, "resistivity_times_mean_free_path_along_worst_axis_1e-16_ohm_m2": 42.8}, "ground_state": {"method": "r²SCAN", "program": "dft", "energy_above_hull_meV_per_atom": 34, "magnetic_order": "none"}, "notes_on_the_results": {"notes": ["The plasma frequency is 5.84 eV in the ab plane and 3.03 along c, with a root mean square of 5.08. On their own k-mesh, these sums have 0.43 states per eV and atom at the Fermi level.", "The resistivity times λ is 10.7 × 10⁻¹⁶ Ω m² in the ab plane and 42.8 along c, with a harmonic mean of 14.3."]}, "run_times": {"this_property": ["r²SCAN single point with band energies (10 atoms, 196 k-points, bands at 40 k-points): 24 s on 4 vCPUs (AMD EPYC).", "r²SCAN single point with band energies, 6 runs (10 atoms, 196 k-points): from 10 s (bands at 228 k-points) to 22 s (bands at 320 k-points) on 16 vCPUs (AMD EPYC), summing to 92 s.", "BoltzTraP2, band interpolation and Boltzmann transport, 4 runs (10 atoms): from 4 s (7 bands, 40 irreducible k-points) to 7 s (8 bands, 594 irreducible k-points) on 4 vCPUs (AMD EPYC), summing to 21 s.", "Together these used 28 vCPU-minutes."]}}